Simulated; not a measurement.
{"formula": "MgAu2Ga2", "space_group": "P6_3/mmc", "property": "plasma frequency and Fermi velocity", "method": {"name": "r²SCAN", "program": "The DFT code and BoltzTraP2 26.3.1", "known_error": "In our tests on 28 metals, its plasma frequencies missed the measured ones by 13% in the median and were mostly too high, most of all in the magnets Fe and FeSn, at 1.7 and 2.6 times the measured."}, "notes": ["BoltzTraP2 interpolated the bands from 240 irreducible k-points. The sums over the Fermi surface are at 300 K, without spin–orbit coupling. The plasma frequency is Drude's, unscreened. All electrons are taken to have one mean free path λ, which isn't calculated. Correlations that make electrons heavier are left out."], "values": {"plasma_frequency_eV": 7.2, "rms_fermi_velocity_1e5_m_per_s": 10.4, "resistivity_times_mean_free_path_1e-16_ohm_m2": 10.4, "lowest_plasma_frequency_eV": 7.05, "highest_plasma_frequency_eV": 7.48, "resistivity_times_mean_free_path_along_best_axis_1e-16_ohm_m2": 9.87, "resistivity_times_mean_free_path_along_worst_axis_1e-16_ohm_m2": 10.7}, "structure": {"cell": {"a": 4.313, "c": 12.184}, "sites": [["Mg", "2b", 0, 0, 0.25], ["Au", "4f", "1/3", "2/3", 0.1348], ["Ga", "4f", "1/3", "2/3", 0.5782]], "relaxed_in": "r²SCAN", "starting_structure": "a calculated one, made by putting other elements into a structure from the Materials Project or the Crystallography Open Database and relaxing it with the learned potential PET-OMat"}, "ground_state": {"method": "r²SCAN", "program": "dft", "energy_above_hull_meV_per_atom": 22, "magnetic_order": "none"}, "notes_on_the_results": {"notes": ["The plasma frequency is 7.05 eV in the ab plane and 7.48 along c, with a root mean square of 7.20. On their own k-mesh, these sums have 0.36 states per eV and atom at the Fermi level.", "The resistivity times λ is 10.7 × 10⁻¹⁶ Ω m² in the ab plane and 9.87 along c, with a harmonic mean of 10.4."]}, "run_times": {"this_property": ["r²SCAN single point with band energies (10 atoms, 324 k-points, bands at 48 k-points): 17 s on 4 vCPUs (AMD EPYC).", "r²SCAN single point with band energies, 4 runs (10 atoms, 324 k-points): from 10 s (bands at 108 k-points) to 22 s (bands at 320 k-points) on 16 vCPUs (AMD EPYC), summing to 66 s.", "BoltzTraP2, band interpolation and Boltzmann transport, 3 runs (10 atoms, 9 bands): from 18 s (240 irreducible k-points) to 20 s (108 irreducible k-points) on 4 vCPUs (Intel Xeon), summing to 57 s.", "Together these used 23 vCPU-minutes."]}}